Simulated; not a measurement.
{"material": "Ti6Si2B", "space_group": "P-62m (189)", "method": "Plane-wave PAW DFT in our DFT code, on a perfect, fully ordered crystal, which may really be disordered, or stable only at another pressure or temperature. The main method, r²SCAN, relaxed it at 0 K within its space group, and searched its primitive cell for a lower electronic or magnetic state. Its Fermi surface is in r²SCAN, PBEsol, LAK (the meta-GGA of Lebeda, Aschebrock and Kümmel) and HSE06, all from that structure and any moments, with no further search. Spin–orbit coupling is left out unless it's named. The interpolated bands were cut into sheets at a row of energies, for a thermal mean at 295 K, and Chambers's formula was summed over the electrons' semiclassical orbits on them, without magnetic breakdown. Except in any section on phonons, the scattering isn't calculated. Every state is assumed to have either the same mean free path λ or the same relaxation time, whose size then cancels from the weak-field Hall coefficient.", "definitions": "The Hall tensor R is that of E = (R B) × J, and is negative for electrons. Its mean is a third of its trace. The Hall density is 1/|eR|, from that mean, and counts the carriers only for a single round pocket. ρλ is the resistivity times an equal path, and its mean is that of the mean conductivity. The Hall mobility is the size of the mean R over the mean resistivity, so in an anisotropic metal it mixes directions. It's left out where the anisotropy is extreme, or puts it above the mobility for every choice of axes. The ballistic conductance is per area of the named plane. x lies along a, y in the plane of a and b, and z at right angles to both.", "tests": "Our tests, as shares of a Hall tensor's largest component (or of 0.5e-10 m³/C, if that is more), for assumed scattering: in the main method, finer meshes and sheets moved about 4,000 metals' tensors at 0 K by a median 0.3%, about one in 100 by over 10%, and the worst by 56%. Our own sum over the triangles stands in for the orbits where the usual sheets failed, where ρλ differs over tenfold between directions, or where the tensors at 0 and 295 K lie very far apart. In PBEsol, VASP with BoltzTraP2 repeated 131 cells of up to 8 atoms within a median 2.5% for equal paths and 5% for equal times, though a tenth were over about 20% off, and the worst 73%. The finer settings moved the mean transverse magnetoresistance at 100 T nm by a median 0.3% of itself and up to 20%, where it's over 0.001%. HSE06's k-mesh is twice as coarse as the others', and neither it nor the phonons' meshes were tested.", "lab_check": "Our Hall coefficients missed their lab check, which was fixed beforehand for equal paths. In 15 nonmagnetic compounds at room temperature, two of them silicides and none an aluminide, the main method's differed from the measured ones by a median 59%, with one sign wrong, and 5 of 14 elements' signs were wrong too. For equal times the compounds' differed by 57%, with no sign wrong. With the phonons' own scattering they differed by 39%, with no sign wrong, in the 14 that gave a value. Most of the measurements are of films or were read off figures, and three doubtful ones were left out. Other studies of three of our worst misses, which we looked for only afterwards, differ from those used by up to tenfold and lie nearer to ours, so these figures may overstate our errors up to twofold.", "doubts": ["Some of these results are doubtful; see the notes after them."], "with_the_phonons'_scattering": "Its phonons weren't calculated, so its stability is unchecked too.", "Hall_coefficient_at_295_K_for_assumed_scattering_1e-10_m3_C": {"r²SCAN": {"equal_mean_free_paths": {"field along a": 1.88, "field along c": 9.76, "mean": 4.5}, "equal_relaxation_times": {"field along a": 1.81, "field along c": 8.87, "mean": 4.16}}, "PBEsol": {"equal_mean_free_paths": {"field along a": 1.83, "field along c": 8.99, "mean": 4.21}, "equal_relaxation_times": {"field along a": 1.83, "field along c": 7.64, "mean": 3.77}}, "LAK": {"equal_mean_free_paths": {"field along a": 1.93, "field along c": 8.15, "mean": 4.01}, "equal_relaxation_times": {"field along a": 1.85, "field along c": 8.0, "mean": 3.9}}, "HSE06": {"equal_mean_free_paths": {"field along a": 1.95, "field along c": 11.8, "mean": 5.22}, "equal_relaxation_times": {"field along a": 1.68, "field along c": 11.0, "mean": 4.8}}}, "its_mean_for_equal_paths": {"sign": "All 4 methods with a value have it positive, though they share that assumption.", "range_across_methods_1e-10_m3_C": 1.21, "as_percent_of_their_mean_size": 27.0}, "from_that_mean": {"r²SCAN": {"sign": "as of holes", "Hall_density_1e22_per_cm3": 1.39, "Hall_density_per_atom": 0.202}, "PBEsol": {"sign": "as of holes", "Hall_density_1e22_per_cm3": 1.48, "Hall_density_per_atom": 0.216}, "LAK": {"sign": "as of holes", "Hall_density_1e22_per_cm3": 1.56, "Hall_density_per_atom": 0.227, "Hall_mobility_for_each_nm_of_path_cm2_V_s": 2.29}, "HSE06": {"sign": "as of holes", "Hall_density_1e22_per_cm3": 1.19, "Hall_density_per_atom": 0.174}}, "by_band_in_r²SCAN_for_equal_paths": {"about": "The bands near the Fermi level, upwards in energy, but for those with next to no part. Two that a screw axis sticks together on a face of the zone count as one.", "bands": [{"percent_of_the_conductivity": 0.2, "part_of_the_mean_Hall_coefficient_1e-10_m3_C": 0.067}, {"percent_of_the_conductivity": 22.7, "part_of_the_mean_Hall_coefficient_1e-10_m3_C": 2.7}, {"percent_of_the_conductivity": 24.7, "part_of_the_mean_Hall_coefficient_1e-10_m3_C": -0.266}, {"percent_of_the_conductivity": 27.7, "part_of_the_mean_Hall_coefficient_1e-10_m3_C": 1.59}, {"percent_of_the_conductivity": 24.7, "part_of_the_mean_Hall_coefficient_1e-10_m3_C": 0.413}]}, "magnetoresistance": {"about": "The rise of the resistivity in a field, in % and to no finer than 0.001, for equal paths. It depends only on the field times the path. A mean is over fields and currents along x, y and z. These values have no lab check.", "transverse_mean": {"r²SCAN": {"100 T nm": 0.43, "1000 T nm": 23.0}, "PBEsol": {"100 T nm": 0.44, "1000 T nm": 24.0}, "LAK": {"100 T nm": 0.47, "1000 T nm": 25.0}, "HSE06": {"100 T nm": 0.38, "1000 T nm": 21.0}}, "longitudinal_mean": {"r²SCAN": {"100 T nm": 0.22, "1000 T nm": 11.0}, "PBEsol": {"100 T nm": 0.23, "1000 T nm": 11.0}, "LAK": {"100 T nm": 0.24, "1000 T nm": 12.0}, "HSE06": {"100 T nm": 0.2, "1000 T nm": 10.0}}, "in_r²SCAN_at_100_T_nm": {"field along x": {"current along x": 0.33, "current along y": 0.99, "current along z": 0.051}, "field along y": {"current along x": 0.99, "current along y": 0.33, "current along z": 0.051}, "field along z": {"current along x": 0.23, "current along y": 0.23, "current along z": 0.003}}}, "Fermi_surface": {"r²SCAN": {"rho_lambda_1e-16_ohm_m2": {"along a": 44.1, "along c": 7.98, "mean": 17.6}, "mean_speed_1e5_m_s": 3.21, "ballistic_conductance_1e15_S_m2": {"(0001)": 0.714, "(10-10)": 0.24, "(11-20)": 0.25, "(10-11)": 0.627}}, "PBEsol": {"rho_lambda_1e-16_ohm_m2": {"along a": 42.2, "along c": 8.07, "mean": 17.5}, "mean_speed_1e5_m_s": 2.92, "ballistic_conductance_1e15_S_m2": {"(0001)": 0.711, "(10-10)": 0.249, "(11-20)": 0.259, "(10-11)": 0.625}}, "LAK": {"rho_lambda_1e-16_ohm_m2": {"along a": 44.7, "along c": 7.88, "mean": 17.5}, "mean_speed_1e5_m_s": 3.37, "ballistic_conductance_1e15_S_m2": {"(0001)": 0.722, "(10-10)": 0.239, "(11-20)": 0.249, "(10-11)": 0.633}}, "HSE06": {"rho_lambda_1e-16_ohm_m2": {"along a": 46.9, "along c": 7.9, "mean": 17.7}, "mean_speed_1e5_m_s": 4.18, "ballistic_conductance_1e15_S_m2": {"(0001)": 0.715, "(10-10)": 0.23, "(11-20)": 0.239, "(10-11)": 0.627}}}, "at_0_K": {"Hall_coefficient_1e-10_m3_C": {"r²SCAN": {"equal_mean_free_paths": {"field along a": 1.9, "field along c": 10.9, "mean": 4.89}, "equal_relaxation_times": {"field along a": 1.83, "field along c": 9.34, "mean": 4.33}}}, "largest_change_of_a_component_with_finer_meshes_and_sheets_in_r²SCAN": {"equal_mean_free_paths": {"1e-10_m3_C": 0.049, "percent_of_the_largest_component": 0.5}, "equal_relaxation_times": {"1e-10_m3_C": 0.033, "percent_of_the_largest_component": 0.4}}}, "copper_calculated_likewise": {"Hall_coefficient_at_295_K_1e-10_m3_C": {"with_the_phonons'_scattering": {"r²SCAN": -0.399, "PBEsol": -0.389, "RPBE": -0.477}, "equal_mean_free_paths": {"r²SCAN": -0.357, "PBEsol": -0.358, "LAK": -0.35, "HSE06": -0.375}, "equal_relaxation_times": {"r²SCAN": -0.452, "PBEsol": -0.453, "LAK": -0.444, "HSE06": -0.472}}, "transverse_magnetoresistance_at_100_T_nm_percent": {"r²SCAN": 0.027, "PBEsol": 0.027, "LAK": 0.027, "HSE06": 0.028}}, "structure_in_r²SCAN": {"conventional_cell": {"lengths_A": [6.7707, 6.7707, 3.3053], "angles_deg": [90.0, 90.0, 120.0]}, "primitive_vectors_A": [[6.7707, 0.0, 0.0], [-3.3853, 5.8636, 0.0], [0.0, 0.0, 3.3053]], "fractional_sites": [["Ti", 0.2387, 0.0, 0.0], ["Ti", 0.0, 0.2387, 0.0], ["Ti", 0.7613, 0.7613, 0.0], ["Ti", 0.5996, 0.0, 0.5], ["Ti", 0.0, 0.5996, 0.5], ["Ti", 0.4004, 0.4004, 0.5], ["Si", 0.3333, 0.6667, 0.0], ["Si", 0.6667, 0.3333, 0.0], ["B", 0.0, 0.0, 0.5]]}, "notes_on_the_results": {"doubts": ["In HSE06 the program warned of a possible lower state, with a gap or unpaired spins, though true metals can get that warning too. None was searched for.", "In r²SCAN its ρλ differs 5.5-fold between directions, so a polycrystal's Hall coefficient can lie far from this mean."]}, "run_times": ["r²SCAN relaxation of the crystal, with a search for lower electronic states, in our DFT code (9 atoms): 148 s on 32 vCPUs (Intel Xeon).", "r²SCAN Fermi sheets at 295 K, with their orbits in a magnetic field, in our DFT code (9 atoms): 105 s on 16 vCPUs (AMD EPYC 9755).", "r²SCAN Fermi sheets at 0 K, with their orbits in a magnetic field, in our DFT code, 2 runs (9 atoms): 31 to 41 s each on 16 vCPUs (AMD EPYC, Intel Xeon).", "PBEsol Fermi sheets at 295 K, with their orbits in a magnetic field, in our DFT code (9 atoms): 85 s on 16 vCPUs (AMD EPYC 9755).", "LAK Fermi sheets at 295 K, with their orbits in a magnetic field, in our DFT code (9 atoms): 21 s on 16 vCPUs (AMD EPYC 9R45).", "HSE06 Fermi sheets at 295 K, with their orbits in a magnetic field, in our DFT code (9 atoms): 173 s on 16 vCPUs (AMD EPYC)."]}